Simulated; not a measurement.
{"property": "segregation of a dopant, solute or vacancy to a planar fault", "host": "Ru", "host_structure": "fcc", "fault": "coherent twin boundary on (1 1 1)", "guest": "Ir on a site of Ru", "series": ["Guests on sites of Ru at the coherent twin boundary on (1 1 1) in fcc Ru"], "definition": "A segregation energy is that of the cell with the guest at a site, less that with it at the reference, 8.7 Å from the fault's middle. A negative one means that the fault binds the guest.", "method": "r²SCAN in our DFT code, with plane waves and PAW, in a fixed periodic cell of 192 sites, in which the faults lie 17 Å apart and the guest 9.3 Å from its images. The learned potential PET-MAD, which knows no charge, relaxed 15 starts, with the guest or its neighbours pushed off each site. r²SCAN relaxed every atom, from each ideal site, keeping each start's symmetry. The plane waves faded out smoothly about a cutoff of 570 eV, with Gaussian smearing of 0.2 eV, and energies are taken to zero width. It was relaxed on 4×4×1 k-points, and its energy is on 7×7×2. Our DFT code's search for lower electronic states ran on each final structure, on the coarser mesh, and included magnetic ones. PBEsol and RPBE repeated the main sites as single points on r²SCAN's structures, at 360 and 360 eV. The structures were scaled by 0.996 for PBEsol and 1.012 for RPBE, which brings the pure host to that functional's own volume. There is no spin–orbit coupling, and no vibration or temperature. Neighbours are listed out to 3.27 Å, or to 1.22 times the nearest one's distance if that is more.", "known_errors": "No segregation energy has been checked directly. The changes that they imply in an intrinsic fault's energy missed their check against four measured alloys of Cu and Ag, with 5 to 10% of solute: all fell, as measured, but the median error was 75% (8 mJ/m²), and the three of Cu fell too far. Wider or longer cells, or denser k-meshes, moved the energies of ten substitutional solutes in nonmagnetic elemental metals by 0.005 eV (5%) on average, and at most by 0.02. Larger cells weren't tried in compounds. A search with three times the starts and no symmetry changed one of 13 cases drawn at random, none of them an interstitial, by over 0.01 eV. That was Ni in TiN, by 0.06, which can leave its site in several directions. A metal's expansion is an estimate, corrected by the finer mesh's stress and a guessed stiffness, and can differ by 0.05 Å from its relaxed structure's.", "segregation_energy_on_the_site_nearest_the_fault's_middle_eV": {"r2SCAN": 0.148, "PBEsol": 0.134, "RPBE": 0.13}, "agreement": "The methods agree on the sign. They span 0.018, or 13% of their mean size.", "lowest_site_near_the_fault": {"height_ang": -4.36, "segregation_energy_eV": {"r2SCAN": 0.005, "PBEsol": 0.004, "RPBE": 0.005}}, "sites": [{"height_ang": 0.0, "segregation_energy_eV": {"r2SCAN": 0.148, "PBEsol": 0.134, "RPBE": 0.13}, "r2SCAN": {"without_the_guest": {"stacking": "hexagonal", "neighbours_ang": "6 Ru at 2.638, 6 Ru at 2.677", "bader_charge_e": 0.01}, "neighbours_ang": "6 Ru at 2.657, 6 Ru at 2.681", "move_off_the_site_ang": 0.0, "bader_charge_e": -0.42, "segregation_on_the_coarser_mesh_eV": 0.153}}, {"height_ang": -2.14, "segregation_energy_eV": {"r2SCAN": 0.076, "PBEsol": 0.071, "RPBE": 0.068}, "r2SCAN": {"without_the_guest": {"stacking": "cubic", "neighbours_ang": "3 Ru at 2.638, 6 Ru at 2.677, 3 Ru at 2.709", "bader_charge_e": 0.0}, "neighbours_ang": "3 Ru at 2.658, 6 Ru at 2.688, 3 Ru at 2.706", "move_off_the_site_ang": 0.02, "bader_charge_e": -0.43, "segregation_on_the_coarser_mesh_eV": 0.082}}, {"height_ang": -4.36, "segregation_energy_eV": {"r2SCAN": 0.005, "PBEsol": 0.004, "RPBE": 0.005}, "r2SCAN": {"without_the_guest": {"stacking": "cubic", "neighbours_ang": "3 Ru at 2.661, 6 Ru at 2.677, 3 Ru at 2.709", "bader_charge_e": -0.01}, "neighbours_ang": "3 Ru at 2.679, 6 Ru at 2.687, 3 Ru at 2.712", "move_off_the_site_ang": 0.01, "bader_charge_e": -0.44, "segregation_on_the_coarser_mesh_eV": 0.006}}, {"height_ang": -6.53, "segregation_energy_eV": {"r2SCAN": 0.019}, "r2SCAN": {"without_the_guest": {"stacking": "cubic", "neighbours_ang": "3 Ru at 2.661, 6 Ru at 2.677, 3 Ru at 2.682", "bader_charge_e": 0.01}, "neighbours_ang": "3 Ru at 2.676, 9 Ru at 2.687", "move_off_the_site_ang": 0.0, "bader_charge_e": -0.42, "segregation_on_the_coarser_mesh_eV": 0.017}}, {"height_ang": -8.72, "role": "the reference", "stands_at_eV": 0.0, "r2SCAN": {"without_the_guest": {"stacking": "cubic", "neighbours_ang": "6 Ru at 2.677, 6 Ru at 2.682", "bader_charge_e": 0.0}, "neighbours_ang": "12 Ru at 2.689", "move_off_the_site_ang": 0.0, "bader_charge_e": -0.43}}], "change_in_the_fault's_energy_for_each_percent_of_those_sites_mJ_per_m2": {"about": "It's an estimate for dilute guests spread at random, with no segregation. One part sums the energies on the 5 atomic planes of Ru nearest the fault, and is uncertain by about 2.5, from the reference alone. The other is from the fault's own stress, as each per cent changes the lattice by +0.015%, taken as alike along all axes.", "r2SCAN": 7.4, "its_parts": {"from_the_sites": 8.0, "from_the_lattice": -0.6}}, "relaxation_volume_at_the_reference_from_the_cell's_pressure_r2SCAN_ang3": 0.6, "clean_fault_r2SCAN": {"energy_mJ_per_m2": -252, "expansion_along_the_normal_ang": -0.04, "volume_for_each_site_ang3": 13.53}, "perfect_crystal_r2SCAN": {"space_group": "Fm-3m (225)", "unstrained_cell_to_which_the_indices_refer": {"a_ang": 3.786, "b_ang": 3.786, "c_ang": 3.786, "alpha": 90.0, "beta": 90.0, "gamma": 90.0}, "bulk_modulus_at_fixed_shape_and_sites_GPa": 332}, "structures_r2SCAN": {"about": "The atoms are those nearest the guest, in Å from it, with z along the fault's normal.", "cell_ang": [[8.031, -4.636, 0.0], [0.0, 9.273, 0.0], [0.0, 0.0, 34.883]], "at_a_height_of_0.0_ang": ["Ir 0.000 0.000 0.000", "Ru -1.348 0.778 -2.153", "Ru -1.348 0.778 2.153", "Ru 0.000 -1.557 -2.153", "Ru 0.000 -1.557 2.153", "Ru 1.348 0.778 -2.153", "Ru 1.348 0.778 2.153", "Ru 1.341 2.321 0.000", "Ru 2.681 0.001 0.000", "Ru -1.340 -2.322 0.000", "Ru 1.340 -2.322 0.000", "Ru -2.681 0.001 0.000", "Ru -1.341 2.321 0.000", "Ru -2.682 -1.548 -2.141", "Ru -2.682 -1.548 2.141", "Ru 2.682 -1.548 -2.141", "Ru 2.682 -1.548 2.141", "Ru 0.000 3.096 -2.141", "Ru 0.000 3.096 2.141", "Ru 4.013 0.773 -2.139", "Ru 4.013 0.773 2.139", "Ru -2.676 3.089 -2.139", "Ru -2.676 3.089 2.139", "Ru -1.337 -3.862 -2.139", "Ru -1.337 -3.862 2.139", "Ru 1.337 -3.862 -2.139", "Ru 1.337 -3.862 2.139", "Ru 2.676 3.089 -2.139", "Ru 2.676 3.089 2.139", "Ru -4.013 0.773 -2.139"], "at_the_reference": ["Ir 0.000 0.000 0.000", "Ru 1.343 2.327 0.000", "Ru 2.687 0.000 0.000", "Ru -1.343 -2.327 0.000", "Ru 1.343 -2.327 0.000", "Ru -2.687 0.000 0.000", "Ru -1.343 2.327 0.000", "Ru 1.344 0.776 -2.199", "Ru -1.344 -0.776 2.199", "Ru 1.344 -0.776 2.199", "Ru 0.000 -1.552 -2.199", "Ru 0.000 1.552 2.199", "Ru -1.344 0.776 -2.199", "Ru 2.679 1.547 2.193", "Ru -2.679 -1.547 -2.193", "Ru 0.000 -3.093 2.193", "Ru 2.679 -1.547 -2.193", "Ru -2.679 1.547 2.193", "Ru 0.000 3.093 -2.193", "Ru 1.339 0.773 4.357", "Ru -1.339 -0.773 -4.357", "Ru 0.000 -1.546 4.357", "Ru 1.339 -0.773 -4.357", "Ru -1.339 0.773 4.357", "Ru 0.000 1.546 -4.357", "Ru 4.015 2.318 0.000", "Ru 0.000 4.636 0.000", "Ru 4.015 -2.318 0.000", "Ru -4.014 -0.772 2.192", "Ru 2.676 3.090 -2.192"]}, "notes_on_the_results": {"doubts": ["r²SCAN in VASP gave no result, as its run crashed, or ran out of time or memory."]}, "run_times": ["r²SCAN relaxation of the perfect crystal, in our DFT code (1 atoms): 14 s on 8 vCPUs (AMD EPYC).", "r²SCAN relaxation of a fault, with single points of it and of the perfect crystal, in our DFT code (16 atoms): 452 s on 16 vCPUs (AMD EPYC).", "a search of a guest's sites and forms on the learned potential PET-MAD (192 atoms): 101 s on 16 vCPUs (Intel Xeon).", "r²SCAN runs of the wide cell without a guest, in our DFT code, 2 runs (192 atoms): 334 to 582 s each on 16 vCPUs (AMD EPYC, Intel Xeon).", "r²SCAN relaxation and single point of a guest at one site, in our DFT code, 5 runs (192 atoms): 1,910 to 4,506 s each on 32 vCPUs (AMD EPYC, Intel Xeon).", "PBEsol search for the perfect crystal's volume, in our DFT code (1 atoms): 8 s on 8 vCPUs (AMD EPYC).", "PBEsol single points on r²SCAN's structures, in our DFT code, 4 runs (192 atoms): 1,037 to 2,137 s each on 16 vCPUs (Intel Xeon 6975P-C).", "RPBE search for the perfect crystal's volume, in our DFT code (1 atoms): 7 s on 8 vCPUs (AMD EPYC).", "RPBE single points on r²SCAN's structures, in our DFT code, 4 runs (192 atoms): 1,074 to 2,470 s each on 16 vCPUs (Intel Xeon 6975P-C, Intel Xeon Platinum 8375C)."]}